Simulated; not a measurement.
{"formula": "C18H20O2", "space_group": "P-1", "property": "orbital make-up of the electronic states", "method": {"name": "r²SCAN+rVV10, with Löwdin's projections of the states", "program": "our DFT code", "known_error": "In our tests on 61 crystals, our DFT code and VASP agreed within 0.05 eV on a centre and 1 point on a share nine times in ten, but another choice of orbitals often changes a share by 10 to 60% of itself, and typically moves a centre by 0.1 eV, or by 0.3 for an early metal's d and 0.7 for a metal's p."}, "notes": ["Our DFT code projects the states on free atoms' orbitals, made orthogonal by Löwdin's method, and our own script averages over energy, so counts and shares are approximate.", "A shell's centre is the mean energy of the middle 80% of its filled states, over all its element's atoms, and its marks are the means around their 10% and 90% points. Its count includes its share of the bonds, so a formally empty shell has one too.", "Energies are from the valence-band top, and states are counted down to −12 eV. A shell may have gaps between its marks, so its centre is a mean and needn't be a level. Weight in a distant band can pull a mark far out, and the centre too.", "The shares of the highest filled and the lowest empty state are means over any states that are degenerate with them. Those within 0.3 eV can differ, since a flatter band nearby can outweigh that state.", "The rest of the states lies in shells that aren't named, such as most elements' outer s, or in no orbital, as between the atoms.", "The remaining notes are on the crystal's structure and ground state.", "In a crystal of molecules, the gap in r²SCAN+rVV10 was typically 35 to 45% narrower than by G₀W₀ in our tests."], "caution": "Some of these results are doubtful; see the notes after them.", "values": {"filled_shells": {"C 2p": {"electrons_per_atom": 2.9, "centre_eV": -4.78, "lower_mark_eV": -9.4, "upper_mark_eV": -1.3}, "H 1s": {"electrons_per_atom": 0.7, "centre_eV": -5.59, "lower_mark_eV": -10.0, "upper_mark_eV": -2.4}, "O 2p": {"electrons_per_atom": 4.7, "centre_eV": -5.3, "lower_mark_eV": -9.8, "upper_mark_eV": -1.7}}, "shares_within_0.3_eV_of_the_valence_band_top_percent": {"C 2p": 79, "O 2p": 19, "H 1s": 1, "the rest": 1}, "shares_within_0.3_eV_of_the_conduction_band_bottom_percent": {"C 2p": 89, "H 1s": 1, "O 2p": 1, "the rest": 9}, "shares_of_the_highest_filled_state_percent": {"C 2p": 77, "O 2p": 21, "H 1s": 1, "the rest": 1}, "shares_of_the_lowest_empty_state_percent": {"C 2p": 89, "H 1s": 1, "the rest": 10}}, "structure": {"cell": {"a": 6.122, "b": 10.753, "c": 11.197, "alpha": 101.13, "beta": 104.16, "gamma": 103.27}, "sites": [["C", "2i", 0.0374, 0.234, 0.0777], ["C", "2i", 0.0506, 0.3791, 0.6078], ["C", "2i", 0.065, 0.3248, 0.9898], ["C", "2i", 0.0703, 0.9454, 0.7683], ["C", "2i", 0.0882, 0.4396, 0.3136], ["C", "2i", 0.1127, 0.0347, 0.6957], ["C", "2i", 0.1287, 0.5607, 0.3992], ["C", "2i", 0.1275, 0.6233, 0.7814], ["C", "2i", 0.1568, 0.712, 0.1234], ["C", "2i", 0.1711, 0.761, 0.8694], ["C", "2i", 0.209, 0.8609, 0.7903], ["C", "2i", 0.2674, 0.4395, 0.7002], ["C", "2i", 0.2987, 0.0426, 0.6436], ["C", "2i", 0.3032, 0.5598, 0.7859], ["C", "2i", 0.3714, 0.7114, 0.0777], ["C", "2i", 0.3925, 0.7994, 0.9867], ["C", "2i", 0.3928, 0.8693, 0.7354], ["C", "2i", 0.4395, 0.9585, 0.6638], ["H", "2i", 0.0068, 0.1318, 0.0235], ["H", "2i", 0.0018, 0.0992, 0.6797], ["H", "2i", 0.0754, 0.0569, 0.1925], ["H", "2i", 0.1286, 0.7728, 0.5384], ["H", "2i", 0.1015, 0.4276, 0.044], ["H", "2i", 0.1366, 0.6445, 0.184], ["H", "2i", 0.1833, 0.8117, 0.1823], ["H", "2i", 0.2001, 0.2584, 0.1561], ["H", "2i", 0.2161, 0.3196, 0.9555], ["H", "2i", 0.2288, 0.393, 0.3231], ["H", "2i", 0.2279, 0.1726, 0.5563], ["H", "2i", 0.2975, 0.6075, 0.4723], ["H", "2i", 0.3577, 0.6095, 0.0306], ["H", "2i", 0.4073, 0.3927, 0.7047], ["H", "2i", 0.4171, 0.9017, 0.0383], ["H", "2i", 0.4204, 0.0383, 0.3799], ["H", "2i", 0.4735, 0.6037, 0.8574], ["H", "2i", 0.4501, 0.1982, 0.0434], ["H", "2i", 0.5013, 0.803, 0.7477], ["H", "2i", 0.4683, 0.2535, 0.8413], ["O", "2i", 0.0249, 0.261, 0.526], ["O", "2i", 0.3519, 0.1292, 0.5748]], "relaxed_in": "r²SCAN+rVV10", "starting_structure": "a measured one from the Crystallography Open Database"}, "ground_state": {"method": "r²SCAN+rVV10", "program": "our DFT code", "energy_above_hull_meV_per_atom": 132, "magnetic_order": "none"}, "notes_on_the_results": {"notes": ["What a shell has below the lowest energy that is counted, as in the 2s bands of N, O and F, is left out, so its count can be short. That limit may run through a band here, so the marks and centres of H 1s may depend on it."]}, "run_times": {"this_property": ["Our DFT code, r²SCAN+rVV10 single point with density of states (80 atoms, 45 k-points, 360-point k-mesh for the density of states): 5.5 min on 16 vCPUs (Intel Xeon)."]}}